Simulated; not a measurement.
{"formula": "Bi(CO3)F", "space_group": "P-62m", "property": "second-order optical susceptibility", "method": {"name": "r²SCAN perturbation theory to third order, for the electrons at low frequency with the ions held", "program": "The DFT code, with our own scripts for the figures over directions", "known_error": "In our tests on 17 crystals with gaps over 1.5 eV in r²SCAN, a main entry was typically 15% from the one measured with infrared light and at worst 3 times it, in NaNO₂, and small entries were far rougher."}, "notes": ["The response has local fields but no excitons, and keeps r²SCAN's own gap, which is about 3.8 eV on its k-mesh, though a mesh can miss the band edges.", "d is half of χ⁽²⁾, in Voigt's notation with x along a and z along c. Symmetry, and Kleinman's at low frequency, gives the entries that aren't listed, and all change sign in the inverted crystal.", "A powder's d is Kurtz and Perry's root mean square over orientations, which ignores phase matching. The largest d is a size, without its sign.", "Miller's ratio is the powder's d over the cube of the mean linear susceptibility.", "The tests that give the known error had no compound of Bi.", "The values leave out spin–orbit coupling.", "The remaining notes are on the crystal's structure and ground state.", "With spin–orbit coupling a gap in r²SCAN is usually too narrow, so it needn't be nearer the real one than the gap without."], "caution": "Some of these results are doubtful; see the notes after them.", "structure": {"cell": {"a": 7.118, "c": 4.836}, "sites": [["Bi", "3f", 0.3235, 0, 0], ["C", "3g", 0.6077, 0, 0.5], ["O", "3g", 0.4258, 0, 0.5], ["O", "6i", 0.6931, 0, 0.2677], ["F", "1a", 0, 0, 0], ["F", "2c", "1/3", "2/3", 0]], "relaxed_in": "r²SCAN", "starting_structure": "a guess, made by putting other elements into another crystal's structure, and relaxing or resizing it with learned potentials"}, "values": {"powder_d_pm_per_V": 1.38, "largest_d_with_pump_and_harmonic_polarised_alike_pm_per_V": 2.0, "light_polarised_for_that_d": "along a", "d_pm_per_V": {"d11": 2.0}, "refractive_indices_for_light_polarised": {"across c": 1.96, "along c": 2.195}, "miller_ratio_pm_per_V": 0.043}, "ground_state": {"method": "r²SCAN", "program": "dft", "energy_above_hull_meV_per_atom": 13, "magnetic_order": "none"}, "notes_on_the_results": {"notes": ["A vibration at Γ is imaginary, at 128i cm⁻¹, so in r²SCAN the crystal would distort, unless zero-point motion or heat holds it. The values are for the structure as it stands.", "The remaining notes are on the crystal's structure and ground state.", "Without spin–orbit coupling, a wide gap in r²SCAN of an oxide of Bi is typically within about 10% of the measured edge of absorption."]}, "run_times": {"this_property": ["r²SCAN DFPT Raman tensors and χ⁽²⁾ with their ground state (18 atoms, 36 k-points, 80-point k-mesh for the density and further k-points of its own for the field's response): 2.6 min on 16 vCPUs (Intel Xeon)."]}}